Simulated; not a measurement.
{"subject": "A step of wet etching: the Si–Ge bond of SiH₂(GeH₃)–GeH₃, attacked in water by HF₂⁻ with NH₄⁺, with 3 further water molecules", "context": "The cluster is a free molecule that stands for one site of SiGe, with no lattice to hold it. The etchant is met in buffered HF. Clusters and etchants are crossed systematically, so this needn't be a workable etch, and one step's rate isn't a film's etch rate.", "cluster_smiles": "[GeH3][SiH2:1][GeH3:2]", "etchant_smiles": "[F-:3].F.[NH4+]", "numbered_atoms": "1 is the centre, 2 leaves it, and 3 or an atom like it attacks. Protons on N, O, S and halogens are free to move, so the names are of the starting forms.", "total_charge": 0, "method": {"search": "A learned potential (OrbMol-v2), with a correction for the solvent that we fitted to DFT, searched at random for the complexes, intermediates and saddles, with protons passing directly or by way of the other molecules. It kept only paths on which the named etchant breaks the named bond, though a water may bind the centre too, and which leave the cluster's other bonds whole. So an attack by another of the molecules, on another bond or on a capping group may be faster. Most of that search ran on a quicker network that we taught to copy the potential, which then refined the lowest. All structures are closed shells, so no path by way of radicals, or of the solid's own electrons and holes, was searched.", "structures_and_vibrations": "B3LYP-D4 in PySCF, in a C-PCM continuum of water with SMD's radii (but at least 2 Å for metals), then converged the lowest candidates, followed each saddle downhill to both its ends by relaxations in short steps, and gave the vibrations, by differences of its forces. Its basis is def2-SVP on H to F, and def2-TZVP on heavier atoms without the main groups' f functions, with diffuse functions on N, chalcogens and halogens. Every structure, vibration and energy here is from DFT or beyond. ", "energies": "Final energies are single points by PySCF, in the def2-TZVPD basis with density fitting, in SMD's continuum of water at 25 °C, with SMD18's radii for Br and I and at least 2 Å for each metal. Elements past Kr have def2's scalar-relativistic core potentials, and there is no other relativity, no spin–orbit coupling and no counterpoise correction. The second continuum is C-PCM, with 1.2 times the van der Waals radii (1.32 Å for H, and at least 2.4 Å for metals) and no surface tensions. The values in a vacuum are on the same structures. There most ions with two or more negative charges don't bind their last electrons, which only the basis holds in. CCSD(T) is a composite estimate of its basis limit in a vacuum, with ωB97M-V's solvation energy added: Hartree–Fock in quadruple zeta, MP2's correlation extrapolated from triple and quadruple zeta (both by PySCF), and Psi4's DLPNO-CCSD(T) less its local MP2 in triple zeta, with its normal cut-offs, but for a tight one on pairs and looser ones on triples. The bases are jun-cc-pV(n+d)Z for H, B to F and Al to Cl, cc-pwCVnZ for the d block, and aug-cc-pwCVnZ less its highest diffuse shell for the heavier p block, with core potentials from Cu on. The d block's outer cores and the heavier p block's d shells are correlated, and other cores are frozen. On 14 small reactions of ours, the local approximation was 0.014 eV (0.6% of their mean size) from canonical CCSD(T) on average, and at most 0.04 eV (3%), and bound every complex a little too weakly.", "charges_and_bond_orders": "Charges, Wiberg's bond orders (both in intrinsic atomic orbitals) and frontier levels are ωB97M-V's in SMD. Atoms are numbered by their lines in that point's own structure, and angles are in degrees.", "free_energies": "A free energy adds to each method's energy the zero-point and thermal terms of a rigid rotor and harmonic oscillator, with Grimme's free-rotor entropy for soft modes, at 1 mol/L. Each state is the lowest arrangement that was found for it, with no symmetry number or entropy of conformers, so values are for one bond. Changes of conformer and of hydrogen bonds, the moves of protons away from an intermediate's centre or within the reactants' and products' complexes, and a metal's uptake of water are all taken to be fast.", "barriers_and_rates": "The barrier is the largest rise in free energy along the path, from the separate reactants, their complex, or any intermediate that is reached before that rise's top. B3LYP-D4, with estimated thermal terms, judges which minima off the path are so reached. But where such a minimum seemed deep enough to raise the barrier, and its way in lay within about 30 kJ/mol of that top, ωB97M-V at 25 °C settles it for all methods. Every method's barrier is along the path that is lowest by ωB97M-V, which needn't be its own lowest. Rates are Eyring's, with no tunnelling or recrossing. The continuum is that of pure water at 25 °C at every temperature, which is a rough stand-in for a hot or concentrated bath, and its own entropy is counted in the energy. Bringing molecules together costs a gas's entropy here, so a barrier from the separate reactants probably grows too fast with temperature, by roughly 15 kJ/mol in 100 K, and these rates give no reliable activation energy."}, "known_errors": "These calculations missed their check against measurements, in every method. On 31 measured rates of molecules in water, ωB97M-V's barriers are 13 kJ/mol (17%) off on average, which is over a hundredfold in rate. It orders 49 of 53 clearly different pairs of molecules' rates rightly, but its differences are about as far off as the measured ones are large. Against 19 etch rates of Si, Ge and their compounds, each taken as one site's barrier, it's 27 kJ/mol (30%) off, and orders only 16 of 21 clear pairs rightly, so it doesn't predict selectivities. Its 22 activation energies are 30 kJ/mol (51%) too low on average. No molecule tested an oxidation, fluoride's attack on Si, or any bond of Si or Ge but Si–O, and nothing tested HfO₂, ZrO₂, a low-k film or any III–V compound but AlN. For bonds of Ge, ωB97M-V rightly makes SiGe slower than Si in TMAH, but with a barrier 40 kJ/mol (46%) too high. That of Ge in H₂O₂ is 57 (83%) too high, which wrongly makes it slower than Si there, though it really etches far faster. In our own tests, three new searches in place of the one, with an earlier and less thorough way of following them up, moved 102 barriers by 4 kJ/mol (6%) on average, 13 of them by over 10, and by at most 26. Converging and vibrating the structures again in a triple-zeta basis on every atom moved 21 smaller cases' barriers by 1.2 kJ/mol (1.4%) on average, and by at most 4. The forces leave out the grid's response. Adding it, on a finer grid, moved 34 structures' free energies by 0.3 kJ/mol on average (0.4% of a typical barrier), and by at most 3.", "separate_reactants": {"about": "The zero of every level is the cluster alone at 1 mol/L, and the etchant together with its waters at 1 mol/L, each in the continuum. That leaves out the coming together of HF₂⁻ and NH₄⁺ from a dilute bath, whose free energy is +11 kJ/mol by ωB97M-V at 1 mol/L, from three waters round each.", "cluster": {"centre": "Si2", "centre's_charge": 0.28, "centre's_neighbours": [{"atoms": "Si2–Ge3", "group": "GeH₃, which leaves", "length_ang": 2.39, "bond_order": 1.0, "charge": 0.23}, {"atoms": "Si2–Ge1", "group": "GeH₃", "length_ang": 2.391, "bond_order": 1.0, "charge": 0.23, "angle_from_the_leaving_atom": 111}, {"atoms": "Si2–H7", "group": "H", "length_ang": 1.488, "bond_order": 0.96, "charge": -0.12, "angle_from_the_leaving_atom": 110}, {"atoms": "Si2–H8", "group": "H", "length_ang": 1.488, "bond_order": 0.96, "charge": -0.12, "angle_from_the_leaving_atom": 109}], "highest_filled_eV": -9.557, "lowest_empty_eV": 1.316}, "etchant_with_its_waters": {"molecules": "HF₂⁻ + NH₄⁺ + 3 H₂O", "highest_filled_eV": -11.541}}, "mechanism": "associative: the centre takes a new group, and the bond breaks afterwards", "lowest_path_found": [{"point": "the reactants' complex", "molecules": "Ge₂SiH₈ + HF₂⁻ + NH₄⁺ + 3 H₂O", "free_energy_at_25_C_kJ_per_mol": {"ωB97M-V": 27.7, "PBE0-D3(BJ)": 25.2, "r²SCAN-D4": 28.5, "LC-ωPBE-D3(BJ)": 23.0, "ωB97M-V in C-PCM": 49.6}, "energy_without_thermal_terms_by_ωB97M-V_kJ_per_mol": -24.0, "centre": "Si2", "centre's_charge": 0.27, "centre's_neighbours": [{"atoms": "Si2–Ge3", "group": "GeH₃, which leaves", "length_ang": 2.391, "bond_order": 1.0, "charge": 0.23}, {"atoms": "Si2–Ge1", "group": "GeH₃", "length_ang": 2.39, "bond_order": 1.0, "charge": 0.23, "angle_from_the_leaving_atom": 110}, {"atoms": "Si2–H13", "group": "H", "length_ang": 1.483, "bond_order": 0.96, "charge": -0.12, "angle_from_the_leaving_atom": 109}, {"atoms": "Si2–H14", "group": "H", "length_ang": 1.487, "bond_order": 0.96, "charge": -0.11, "angle_from_the_leaving_atom": 110}]}, {"point": "saddle 1", "what": "Between the two ends of its descents, Si2–F4 forms, H18 moves from O7 to F5 and H24 moves from F4 to O7.", "unstable_mode_per_cm": "144i", "that_mode_mostly_changes": ["Si2–F4", "F4–H24"], "free_energy_at_25_C_kJ_per_mol": {"ωB97M-V": 78.1, "PBE0-D3(BJ)": 76.2, "r²SCAN-D4": 73.8, "LC-ωPBE-D3(BJ)": 78.6, "ωB97M-V in C-PCM": 84.0}, "energy_without_thermal_terms_by_ωB97M-V_kJ_per_mol": 18.7, "centre": "Si2", "centre's_charge": 0.48, "centre's_neighbours": [{"atoms": "Si2–Ge3", "group": "GeH₃, which leaves", "length_ang": 2.388, "bond_order": 0.98, "charge": 0.2}, {"atoms": "Si2–Ge1", "group": "GeH₃", "length_ang": 2.462, "bond_order": 0.86, "charge": 0.09, "angle_from_the_leaving_atom": 97}, {"atoms": "Si2–F4", "group": "F", "length_ang": 2.143, "bond_order": 0.18, "charge": -0.69, "hydrogen_bonds_accepted": 1, "angle_from_the_leaving_atom": 86}, {"atoms": "Si2–H13", "group": "H", "length_ang": 1.48, "bond_order": 0.93, "charge": -0.15, "angle_from_the_leaving_atom": 120}, {"atoms": "Si2–H14", "group": "H", "length_ang": 1.482, "bond_order": 0.93, "charge": -0.14, "angle_from_the_leaving_atom": 118}], "other_changing_bonds": [{"atoms": "F4–H24", "length_ang": 1.41, "bond_order": 0.21}, {"atoms": "F5–H18", "length_ang": 1.283, "bond_order": 0.29}, {"atoms": "O7–H18", "length_ang": 1.096, "bond_order": 0.54}, {"atoms": "O7–H24", "length_ang": 1.041, "bond_order": 0.62}]}, {"point": "intermediate 1", "what": "an adduct", "molecules": "Ge₂SiH₈F⁻ + HF + NH₄⁺ + 3 H₂O", "free_energy_at_25_C_kJ_per_mol": {"ωB97M-V": 62.0, "PBE0-D3(BJ)": 61.7, "r²SCAN-D4": 59.0, "LC-ωPBE-D3(BJ)": 68.8, "ωB97M-V in C-PCM": 65.0}, "energy_without_thermal_terms_by_ωB97M-V_kJ_per_mol": 6.1, "centre": "Si2", "centre's_charge": 0.61, "centre's_neighbours": [{"atoms": "Si2–Ge3", "group": "GeH₃, which leaves", "length_ang": 2.396, "bond_order": 0.95, "charge": 0.16}, {"atoms": "Si2–Ge1", "group": "GeH₃", "length_ang": 2.543, "bond_order": 0.76, "charge": 0.01, "angle_from_the_leaving_atom": 91}, {"atoms": "Si2–F4", "group": "F", "length_ang": 1.858, "bond_order": 0.31, "charge": -0.67, "hydrogen_bonds_accepted": 1, "angle_from_the_leaving_atom": 91}, {"atoms": "Si2–H13", "group": "H", "length_ang": 1.486, "bond_order": 0.9, "charge": -0.17, "angle_from_the_leaving_atom": 122}, {"atoms": "Si2–H14", "group": "H", "length_ang": 1.487, "bond_order": 0.91, "charge": -0.16, "angle_from_the_leaving_atom": 119}]}, {"point": "held point 1", "what": "No lower saddle was found for this part, in which Si2–Ge3 breaks. In its place this is the structure relaxed with Si2–Ge3 held apart, from which DFT falls to the bonded side when it's let go.", "force_left_on_that_bond_eV_per_ang": 0.14, "free_energy_at_25_C_kJ_per_mol": {"ωB97M-V": 81.4, "PBE0-D3(BJ)": 88.5, "r²SCAN-D4": 84.3, "LC-ωPBE-D3(BJ)": 99.9, "ωB97M-V in C-PCM": 89.2}, "energy_without_thermal_terms_by_ωB97M-V_kJ_per_mol": 40.2, "note": "By ωB97M-V, with the thermal terms, it lies under a neighbouring minimum, and so is no barrier from that side.", "centre": "Si2", "centre's_charge": 0.91, "centre's_neighbours": [{"atoms": "Si2–Ge3", "group": "GeH₃, which leaves", "length_ang": 3.905, "bond_order": 0.06, "charge": -0.4}, {"atoms": "Si2–Ge1", "group": "GeH₃", "length_ang": 2.391, "bond_order": 0.97, "charge": 0.2, "angle_from_the_leaving_atom": 76}, {"atoms": "Si2–F4", "group": "F", "length_ang": 1.656, "bond_order": 0.58, "charge": -0.59, "hydrogen_bonds_accepted": 1, "angle_from_the_leaving_atom": 175}, {"atoms": "Si2–H13", "group": "H", "length_ang": 1.479, "bond_order": 0.92, "charge": -0.15, "angle_from_the_leaving_atom": 71}, {"atoms": "Si2–H14", "group": "H", "length_ang": 1.473, "bond_order": 0.92, "charge": -0.16, "angle_from_the_leaving_atom": 76}]}, {"point": "intermediate 2", "what": "an intermediate with the bond broken and a new group on the centre", "molecules": "GeSiH₅F + GeH₃⁻ + HF + NH₄⁺ + 3 H₂O", "free_energy_at_25_C_kJ_per_mol": {"ωB97M-V": 83.5, "PBE0-D3(BJ)": 87.3, "r²SCAN-D4": 84.8, "LC-ωPBE-D3(BJ)": 104.5, "ωB97M-V in C-PCM": 93.0}, "energy_without_thermal_terms_by_ωB97M-V_kJ_per_mol": 35.3, "centre": "Si2", "centre's_charge": 0.86, "centre's_neighbours": [{"atoms": "Si2–Ge3", "group": "GeH₃, which leaves", "length_ang": 3.498, "bond_order": 0.08, "charge": -0.28}, {"atoms": "Si2–Ge1", "group": "GeH₃", "length_ang": 2.388, "bond_order": 0.97, "charge": 0.21, "angle_from_the_leaving_atom": 95}, {"atoms": "Si2–F4", "group": "F", "length_ang": 1.684, "bond_order": 0.52, "charge": -0.6, "hydrogen_bonds_accepted": 1, "angle_from_the_leaving_atom": 160}, {"atoms": "Si2–H13", "group": "H", "length_ang": 1.477, "bond_order": 0.92, "charge": -0.15, "angle_from_the_leaving_atom": 74}, {"atoms": "Si2–H14", "group": "H", "length_ang": 1.474, "bond_order": 0.92, "charge": -0.16, "angle_from_the_leaving_atom": 66}]}, {"point": "held point 2", "what": "No lower saddle was found for this part, in which Si2–F5 forms and H23 moves from F5 to O7. In its place this is the structure relaxed with Si2–F5 held apart, from which DFT falls to the bonded side when it's let go.", "force_left_on_that_bond_eV_per_ang": 0.07, "free_energy_at_25_C_kJ_per_mol": {"ωB97M-V": 85.8, "PBE0-D3(BJ)": 94.0, "r²SCAN-D4": 86.7, "LC-ωPBE-D3(BJ)": 107.0, "ωB97M-V in C-PCM": 93.0}, "energy_without_thermal_terms_by_ωB97M-V_kJ_per_mol": 40.2, "centre": "Si2", "centre's_charge": 0.94, "centre's_neighbours": [{"atoms": "Si2–Ge3", "group": "GeH₃, which leaves", "length_ang": 3.967, "bond_order": 0, "charge": -0.37}, {"atoms": "Si2–Ge1", "group": "GeH₃", "length_ang": 2.392, "bond_order": 0.97, "charge": 0.2, "angle_from_the_leaving_atom": 157}, {"atoms": "Si2–F4", "group": "F", "length_ang": 1.643, "bond_order": 0.6, "charge": -0.6, "hydrogen_bonds_accepted": 0, "angle_from_the_leaving_atom": 92}, {"atoms": "Si2–F5", "group": "FH", "length_ang": 3.278, "bond_order": 0, "charge": -0.61, "hydrogen_bonds_accepted": 1, "angle_from_the_leaving_atom": 78}, {"atoms": "Si2–H13", "group": "H", "length_ang": 1.477, "bond_order": 0.91, "charge": -0.16, "angle_from_the_leaving_atom": 48}, {"atoms": "Si2–H14", "group": "H", "length_ang": 1.479, "bond_order": 0.92, "charge": -0.16, "angle_from_the_leaving_atom": 72}]}, {"point": "intermediate 3", "what": "an intermediate with the bond broken and a new group on the centre", "molecules": "GeSiH₅F₂⁻ + GeH₃⁻ + NH₄⁺ + H₃O⁺ + 2 H₂O", "free_energy_at_25_C_kJ_per_mol": {"ωB97M-V": 76.7, "PBE0-D3(BJ)": 87.5, "r²SCAN-D4": 78.3, "LC-ωPBE-D3(BJ)": 98.2, "ωB97M-V in C-PCM": 85.9}, "energy_without_thermal_terms_by_ωB97M-V_kJ_per_mol": 21.7, "centre": "Si2", "centre's_charge": 0.98, "centre's_neighbours": [{"atoms": "Si2–Ge3", "group": "GeH₃, which leaves", "length_ang": 5.8, "bond_order": 0, "charge": -0.32}, {"atoms": "Si2–Ge1", "group": "GeH₃", "length_ang": 2.395, "bond_order": 0.95, "charge": 0.16, "angle_from_the_leaving_atom": 48}, {"atoms": "Si2–F4", "group": "F", "length_ang": 1.724, "bond_order": 0.47, "charge": -0.67, "hydrogen_bonds_accepted": 0, "angle_from_the_leaving_atom": 142}, {"atoms": "Si2–F5", "group": "F", "length_ang": 1.964, "bond_order": 0.29, "charge": -0.62, "hydrogen_bonds_accepted": 2, "angle_from_the_leaving_atom": 39}, {"atoms": "Si2–H13", "group": "H", "length_ang": 1.482, "bond_order": 0.91, "charge": -0.19, "angle_from_the_leaving_atom": 113}, {"atoms": "Si2–H14", "group": "H", "length_ang": 1.482, "bond_order": 0.91, "charge": -0.19, "angle_from_the_leaving_atom": 94}]}, {"point": "saddle 2", "what": "Between the two ends of its descents, H24 moves from O7 to Ge3.", "unstable_mode_per_cm": "498i", "that_mode_mostly_changes": ["Ge3–H24", "O7–H24"], "free_energy_at_25_C_kJ_per_mol": {"ωB97M-V": 73.6, "PBE0-D3(BJ)": 83.7, "r²SCAN-D4": 72.6, "LC-ωPBE-D3(BJ)": 92.4, "ωB97M-V in C-PCM": 80.8}, "energy_without_thermal_terms_by_ωB97M-V_kJ_per_mol": 23.3, "note": "By ωB97M-V, with the thermal terms, it lies under a neighbouring minimum, and so is no barrier from that side.", "centre": "Si2", "centre's_charge": 0.99, "centre's_neighbours": [{"atoms": "Si2–Ge3", "group": "GeH₃, which leaves", "length_ang": 5.751, "bond_order": 0, "charge": -0.23}, {"atoms": "Si2–Ge1", "group": "GeH₃", "length_ang": 2.396, "bond_order": 0.94, "charge": 0.15, "angle_from_the_leaving_atom": 48}, {"atoms": "Si2–F4", "group": "F", "length_ang": 1.729, "bond_order": 0.46, "charge": -0.67, "hydrogen_bonds_accepted": 0, "angle_from_the_leaving_atom": 142}, {"atoms": "Si2–F5", "group": "F", "length_ang": 1.944, "bond_order": 0.3, "charge": -0.62, "hydrogen_bonds_accepted": 2, "angle_from_the_leaving_atom": 40}, {"atoms": "Si2–H13", "group": "H", "length_ang": 1.483, "bond_order": 0.91, "charge": -0.19, "angle_from_the_leaving_atom": 114}, {"atoms": "Si2–H14", "group": "H", "length_ang": 1.483, "bond_order": 0.91, "charge": -0.19, "angle_from_the_leaving_atom": 94}], "other_changing_bonds": [{"atoms": "Ge3–H24", "length_ang": 1.968, "bond_order": 0.42}, {"atoms": "O7–H24", "length_ang": 1.144, "bond_order": 0.49}]}, {"point": "the products' complex", "molecules": "GeSiH₅F₂⁻ + GeH₄ + NH₄⁺ + 3 H₂O", "free_energy_at_25_C_kJ_per_mol": {"ωB97M-V": -51.7, "PBE0-D3(BJ)": -26.6, "r²SCAN-D4": -37.7, "LC-ωPBE-D3(BJ)": -40.6, "ωB97M-V in C-PCM": -40.6}, "energy_without_thermal_terms_by_ωB97M-V_kJ_per_mol": -102.8, "centre": "Si2", "centre's_charge": 0.99, "centre's_neighbours": [{"atoms": "Si2–Ge3", "group": "GeH₄, which leaves", "length_ang": 4.711, "bond_order": 0, "charge": 0.39}, {"atoms": "Si2–Ge1", "group": "GeH₃", "length_ang": 2.399, "bond_order": 0.94, "charge": 0.14}, {"atoms": "Si2–F4", "group": "F", "length_ang": 1.812, "bond_order": 0.39, "charge": -0.65, "hydrogen_bonds_accepted": 1}, {"atoms": "Si2–F5", "group": "F", "length_ang": 1.797, "bond_order": 0.4, "charge": -0.65, "hydrogen_bonds_accepted": 1}, {"atoms": "Si2–H13", "group": "H", "length_ang": 1.484, "bond_order": 0.91, "charge": -0.19}, {"atoms": "Si2–H14", "group": "H", "length_ang": 1.484, "bond_order": 0.9, "charge": -0.2}]}], "barrier": {"at_25_C_kJ_per_mol": {"ωB97M-V": 85.8, "PBE0-D3(BJ)": 94.0, "r²SCAN-D4": 86.7, "LC-ωPBE-D3(BJ)": 107.0, "ωB97M-V in C-PCM": 93.0}, "range_over_the_methods_kJ_per_mol": 21.2, "that_range_as_percent_of_ωB97M-V's_barrier": 25, "by_ωB97M-V_it_runs": "from the separate reactants to held point 2", "its_parts_by_ωB97M-V_kJ_per_mol": {"energy_in_a_vacuum": 123.2, "the_continuum": -83.0, "zero_point_energy": -2.2, "thermal_enthalpy": 2.1, "minus_T_times_entropy": 45.7}, "the_same_rise_by_the_structures'_B3LYP-D4_kJ_per_mol": 103.5}, "rates": [{"celsius": 25, "barrier_by_ωB97M-V_kJ_per_mol": 85.8, "log10_of_the_rate_per_second_with_1_mol_per_L_of_etchant_with_its_parts_together": {"ωB97M-V": -2.2, "PBE0-D3(BJ)": -3.7, "r²SCAN-D4": -2.4, "LC-ωPBE-D3(BJ)": -6.0, "ωB97M-V in C-PCM": -3.5}}, {"celsius": 80, "barrier_by_ωB97M-V_kJ_per_mol": 95.1, "log10_of_the_rate_per_second_with_1_mol_per_L_of_etchant_with_its_parts_together": {"ωB97M-V": -1.2, "PBE0-D3(BJ)": -2.4, "r²SCAN-D4": -1.3, "LC-ωPBE-D3(BJ)": -4.3, "ωB97M-V in C-PCM": -2.3}}], "another_path": {"mechanism": "associative: the centre takes a new group, and the bond breaks afterwards", "points": ["the reactants' complex", "saddle 1", "intermediate 1", {"point": "saddle 3", "what": "Between the two ends of its descents, Si2–Ge3 breaks, H18 moves from F5 to O9 and H28 moves from O9 to Ge3.", "unstable_mode_per_cm": "1027i", "that_mode_mostly_changes": ["O9–H28", "Ge3–H28"], "free_energy_at_25_C_kJ_per_mol": {"ωB97M-V": 92.9, "PBE0-D3(BJ)": 98.8, "r²SCAN-D4": 88.9, "LC-ωPBE-D3(BJ)": 104.8, "ωB97M-V in C-PCM": 107.2}, "energy_without_thermal_terms_by_ωB97M-V_kJ_per_mol": 52.7, "centre": "Si2", "centre's_charge": 0.93, "centre's_neighbours": [{"atoms": "Si2–Ge3", "group": "GeH₃, which leaves", "length_ang": 3.63, "bond_order": 0.04, "charge": -0.16}, {"atoms": "Si2–Ge1", "group": "GeH₃", "length_ang": 2.394, "bond_order": 0.97, "charge": 0.19, "angle_from_the_leaving_atom": 82}, {"atoms": "Si2–F4", "group": "F", "length_ang": 1.647, "bond_order": 0.59, "charge": -0.6, "hydrogen_bonds_accepted": 0, "angle_from_the_leaving_atom": 167}, {"atoms": "Si2–H13", "group": "H", "length_ang": 1.48, "bond_order": 0.92, "charge": -0.16, "angle_from_the_leaving_atom": 80}, {"atoms": "Si2–H14", "group": "H", "length_ang": 1.479, "bond_order": 0.92, "charge": -0.15, "angle_from_the_leaving_atom": 62}], "other_changing_bonds": [{"atoms": "Ge3–H28", "length_ang": 1.908, "bond_order": 0.49}, {"atoms": "F5–H18", "length_ang": 1.451, "bond_order": 0.19}, {"atoms": "O9–H18", "length_ang": 1.032, "bond_order": 0.64}, {"atoms": "O9–H28", "length_ang": 1.206, "bond_order": 0.42}]}, "the products' complex"], "barrier_at_25_C_kJ_per_mol": {"ωB97M-V": 92.9, "PBE0-D3(BJ)": 98.8, "r²SCAN-D4": 88.9, "LC-ωPBE-D3(BJ)": 104.8, "ωB97M-V in C-PCM": 107.2}}, "net_reaction": {"about": "That bond's reaction with the neutral reagent, between separate molecules in the continuum with no explicit water, each at 1 mol/L but for water, which is pure. Against eight measured equilibria, ωB97M-V's net reactions are 28 kJ/mol (109%) too favourable for the four in which HF replaces a borate's OH, and 6 (47%) off on average for the rest. Against the NBS tables (Wagman et al., J. Phys. Chem. Ref. Data 11, Suppl. 2, 1982), ωB97M-V in SMD hydrates a lone HF 14 kJ/mol (43%) too weakly, and a water 4 kJ/mol (16%) too strongly, which by itself makes the side with HF too high.", "smiles": "F + [GeH3][SiH2][GeH3] >> F[SiH2][GeH3] + [GeH4]", "free_energy_at_25_C_kJ_per_mol": {"ωB97M-V": -91.7, "PBE0-D3(BJ)": -72.5, "r²SCAN-D4": -87.4, "LC-ωPBE-D3(BJ)": -81.4, "CCSD(T)": -86.2, "ωB97M-V in C-PCM": -91.9}, "energy_without_thermal_terms_by_ωB97M-V_kJ_per_mol": -83.6}, "other_saddles_or_held_points": {"about": "These are the structures' own B3LYP-D4 energies, with no thermal terms, above the reactants' complex. None is on the paths above.", "list": [{"between": ["the products' complex", "intermediate 2"], "is_a_saddle": false, "energy_kJ_per_mol": 81.7, "changing_bonds_ang": ["Si–F 3.28"]}]}, "starts_in_the_search": 9477, "doubts": ["Some of these results are doubtful; see the notes after them."], "series": ["Si–GeH₃, with H or GeH₃ on the centre, in which what changes is the number of GeH₃ groups on the centre", "Si(GeH₃)–GeH₃, with H or OH on the centre, in which what changes is the number of OH groups on the centre", "Si(GeH₃)–GeH₃, with H or F on the centre, in which what changes is the number of F groups on the centre", "MH₂ with two M′H₃ groups, one of which leaves, in which what changes is the elements M and M′", "SiH₂(GeH₃)–GeH₃ with each etchant"], "structures_ang": {"the separate cluster": ["Ge -1.961 -0.333 0.190", "Si 0.163 0.576 0.803", "Ge 1.845 -0.081 -0.761", "H -2.370 0.162 -1.212", "H -1.897 -1.874 0.157", "H -3.062 0.081 1.189", "H 0.534 0.108 2.167", "H 0.075 2.062 0.844", "H 1.973 -1.617 -0.805", "H 3.225 0.506 -0.394", "H 1.476 0.410 -2.177"], "the reactants' complex": ["Ge -0.890 2.332 -1.071", "Si 1.190 1.408 -0.343", "Ge 2.309 0.365 -2.180", "F 0.970 -1.934 2.606", "F -0.862 -0.583 2.932", "N -0.959 -1.762 -1.224", "O -0.663 2.108 3.026", "O -2.460 -0.570 0.812", "O 1.391 -2.651 0.035", "H -1.794 2.720 0.121", "H -0.660 3.594 -1.929", "H -1.657 1.305 -1.929", "H 0.936 0.394 0.710", "H 2.046 2.476 0.239", "H 3.443 -0.564 -1.692", "H 2.919 1.418 -3.129", "H 1.313 -0.489 -2.992", "H -2.676 0.359 0.642", "H 0.120 -1.298 2.759", "H -0.058 -2.091 -0.796", "H -1.475 -2.565 -1.596", "H -0.756 -1.113 -1.992", "H -0.716 1.126 2.983", "H -1.058 2.408 2.193", "H -1.882 -0.557 1.615", "H -1.538 -1.278 -0.492", "H 2.182 -2.187 -0.281", "H 1.287 -2.370 0.973"], "saddle 1": ["Ge 2.712 0.194 1.614", "Si 1.769 -0.647 -0.499", "Ge 0.821 -2.652 0.388", "F 0.925 -1.251 -2.375", "F -1.557 1.758 -2.615", "N -0.836 2.782 -0.289", "O -1.440 -0.608 -2.398", "O -1.190 0.755 1.721", "O -2.426 -1.028 0.010", "H 1.610 0.499 2.682", "H 3.491 1.541 1.506", "H 3.693 -0.752 2.370", "H 0.908 0.531 -0.749", "H 3.031 -0.756 -1.269", "H -0.203 -3.365 -0.522", "H 0.123 -2.376 1.741", "H 1.954 -3.665 0.685", "H -1.490 0.480 -2.516", "H -1.132 2.386 -1.230", "H 0.155 3.042 -0.324", "H -1.388 3.617 -0.071", "H -0.972 2.071 0.460", "H -1.802 -0.812 -1.480", "H -0.438 -0.893 -2.403", "H -1.750 1.011 2.471", "H -0.330 0.527 2.116", "H -1.958 -0.453 0.661", "H -2.277 -1.935 0.318"], "intermediate 1": ["Ge 2.639 0.119 1.602", "Si 1.744 -0.690 -0.636", "Ge 0.855 -2.674 0.369", "F 1.055 -1.181 -2.291", "F -1.684 1.706 -2.674", "N -0.830 2.798 -0.296", "O -1.503 -0.631 -2.416", "O -1.118 0.787 1.695", "O -2.413 -1.034 0.057", "H 1.520 0.438 2.667", "H 3.422 1.481 1.581", "H 3.597 -0.790 2.448", "H 0.943 0.559 -0.731", "H 3.108 -0.725 -1.226", "H -0.114 -3.499 -0.516", "H 0.103 -2.361 1.684", "H 2.014 -3.626 0.762", "H -1.596 0.617 -2.567", "H -1.164 2.409 -1.207", "H 0.163 3.042 -0.376", "H -1.363 3.642 -0.062", "H -0.947 2.085 0.460", "H -1.834 -0.831 -1.491", "H -0.538 -0.871 -2.414", "H -1.648 1.042 2.468", "H -0.236 0.569 2.053", "H -1.925 -0.446 0.680", "H -2.249 -1.934 0.376"], "held point 1": ["Ge -1.281 1.313 -2.624", "Si -1.248 1.235 -0.235", "Ge 2.520 1.158 -1.260", "F -2.806 1.321 0.321", "F -0.413 -3.005 0.911", "N 0.806 -1.939 -1.321", "O 1.726 0.121 1.951", "O -0.331 -1.439 2.674", "O -2.736 -0.192 2.848", "H -1.019 -0.095 -3.194", "H -2.664 1.790 -3.113", "H -0.207 2.276 -3.159", "H -0.558 2.377 0.404", "H -0.755 -0.050 0.288", "H 4.076 1.171 -0.910", "H 2.368 2.737 -1.392", "H 2.705 0.886 -2.820", "H -0.394 -2.284 1.727", "H 1.266 -1.024 -1.099", "H 0.093 -1.776 -2.042", "H 1.509 -2.591 -1.686", "H 0.357 -2.341 -0.468", "H 1.767 0.990 2.381", "H 1.789 0.319 0.985", "H -1.185 -0.932 2.725", "H 0.386 -0.791 2.426", "H -2.974 0.352 2.077", "H -2.796 0.412 3.605"], "intermediate 2": ["Ge -0.314 1.916 -2.755", "Si 0.255 1.634 -0.452", "Ge -2.813 0.200 0.425", "F 1.872 2.097 -0.369", "F 1.180 -2.651 0.339", "N -0.533 -2.101 -1.676", "O 3.345 0.611 1.523", "O 1.569 -1.280 2.206", "O -0.666 -0.107 3.066", "H -1.522 2.860 -2.907", "H 0.870 2.508 -3.554", "H -0.680 0.556 -3.381", "H -0.359 2.570 0.512", "H 0.347 0.242 0.025", "H -2.888 -1.023 -0.621", "H -1.803 1.035 -0.546", "H -4.105 0.924 -0.181", "H 1.358 -1.976 1.228", "H -0.123 -1.436 -2.342", "H -1.412 -1.697 -1.303", "H -0.744 -2.977 -2.165", "H 0.138 -2.283 -0.888", "H 3.609 1.171 2.270", "H 2.942 1.223 0.878", "H 0.722 -0.840 2.508", "H 2.210 -0.552 1.968", "H -1.072 -0.585 3.806", "H -1.383 -0.039 2.384"], "held point 2": ["Ge -0.159 3.643 1.247", "Si -1.354 1.578 1.419", "Ge -2.142 -2.242 0.695", "F -1.895 1.457 2.965", "F -0.416 1.286 -1.708", "N 1.989 0.752 -0.495", "O -1.118 -0.913 -2.175", "O 1.171 -2.306 -2.315", "O 1.556 -1.906 0.398", "H 0.158 3.969 -0.224", "H -0.993 4.796 1.842", "H 1.169 3.548 2.025", "H -0.484 0.404 1.202", "H -2.558 1.519 0.562", "H -2.813 -3.637 1.100", "H -2.850 -1.401 1.855", "H -0.808 -2.509 1.561", "H 1.417 -2.235 -1.363", "H 2.781 0.747 -1.146", "H 1.115 1.023 -1.001", "H 1.866 -0.201 -0.086", "H 2.176 1.429 0.252", "H -0.769 0.253 -1.923", "H -1.537 -1.311 -1.345", "H 1.871 -1.835 -2.793", "H -0.277 -1.441 -2.303", "H 2.215 -2.377 0.931", "H 0.691 -2.093 0.823"], "intermediate 3": ["Ge -1.534 1.432 2.446", "Si -1.427 3.099 0.730", "Ge -0.431 -2.614 0.627", "F -2.283 4.318 1.598", "F -0.448 1.748 -0.306", "N 1.817 0.406 0.478", "O -1.380 -0.337 -1.385", "O 0.316 -0.735 -3.265", "O 2.233 -1.606 -1.523", "H -2.318 0.185 1.975", "H -0.124 0.927 2.836", "H -2.209 1.926 3.749", "H -0.195 3.909 0.577", "H -2.396 3.058 -0.390", "H -1.144 -3.869 1.291", "H 0.342 -2.128 1.932", "H 0.806 -3.438 0.022", "H 0.057 -1.435 -3.884", "H 2.621 1.013 0.668", "H 0.998 0.980 0.184", "H 2.056 -0.280 -0.270", "H 1.571 -0.107 1.332", "H -1.064 0.522 -0.950", "H -1.164 -1.111 -0.693", "H 1.074 -1.103 -2.746", "H -0.747 -0.504 -2.182", "H 3.123 -1.880 -1.794", "H 1.849 -2.376 -1.057"], "saddle 2": ["Ge -1.527 1.417 2.456", "Si -1.426 3.086 0.740", "Ge -0.440 -2.578 0.620", "F -2.294 4.295 1.619", "F -0.448 1.761 -0.292", "N 1.835 0.434 0.448", "O -1.384 -0.375 -1.362", "O 0.338 -0.743 -3.290", "O 2.252 -1.609 -1.520", "H -2.299 0.163 1.982", "H -0.115 0.922 2.851", "H -2.212 1.902 3.758", "H -0.205 3.916 0.600", "H -2.402 3.054 -0.376", "H -1.299 -3.759 1.227", "H 0.279 -2.107 1.949", "H 0.757 -3.463 0.049", "H 0.096 -1.441 -3.918", "H 2.643 1.051 0.582", "H 1.000 0.995 0.168", "H 2.050 -0.277 -0.285", "H 1.628 -0.047 1.331", "H -1.080 0.486 -0.944", "H -1.100 -1.195 -0.616", "H 1.089 -1.109 -2.763", "H -0.770 -0.525 -2.158", "H 3.151 -1.858 -1.786", "H 1.885 -2.395 -1.070"], "the products' complex": ["Ge -2.644 -0.859 0.869", "Si -1.250 1.015 1.417", "Ge 3.396 1.015 0.638", "F -2.236 2.035 0.288", "F -0.264 0.037 2.558", "N 0.532 0.247 -2.157", "O 1.138 -2.057 1.662", "O 0.327 -2.261 -0.939", "O -1.951 1.563 -2.329", "H -4.110 -0.625 1.320", "H -2.718 -1.097 -0.661", "H -2.202 -2.201 1.501", "H -1.617 1.927 2.529", "H -0.040 1.298 0.606", "H 2.660 1.987 -0.302", "H 2.794 1.111 2.050", "H 4.889 1.385 0.685", "H 0.599 -2.205 0.013", "H 0.954 0.123 -3.083", "H 0.435 -0.689 -1.687", "H -0.406 0.706 -2.255", "H 1.141 0.848 -1.593", "H 0.651 -1.281 2.027", "H 3.241 -0.420 0.107", "H -0.600 -2.545 -0.918", "H 2.063 -1.771 1.623", "H -2.123 1.756 -1.377", "H -2.659 0.956 -2.592"], "saddle 3": ["Ge 1.404 1.634 -0.908", "Si 0.237 2.943 0.721", "Ge -2.615 1.072 -0.517", "F 1.302 4.093 1.229", "F -0.732 -2.772 -0.065", "N 1.847 -2.265 -0.218", "O 1.671 -0.477 2.033", "O -1.848 -2.132 -2.375", "O -0.997 -0.770 1.379", "H 2.814 1.316 -0.367", "H 0.688 0.315 -1.229", "H 1.557 2.449 -2.208", "H -0.138 2.198 1.943", "H -0.920 3.698 0.192", "H -3.741 2.053 -0.012", "H -3.508 0.085 -1.377", "H -2.015 1.934 -1.690", "H -0.916 -1.616 0.793", "H 1.984 -1.633 0.596", "H 2.080 -1.760 -1.079", "H 0.825 -2.551 -0.232", "H 2.453 -3.086 -0.133", "H 1.830 -0.843 2.918", "H 2.214 0.327 1.991", "H -2.435 -1.389 -2.160", "H -1.437 -2.375 -1.507", "H -0.068 -0.503 1.598", "H -1.537 0.055 0.684"]}, "notes_on_the_results": {"doubts": ["The highest point of the climb is held point 2, and no saddle, so the barrier is only a rough one."]}, "run_times": ["search by a learned potential (OrbMol-v2) plus a model of solvation (28 atoms): 586 s on 32 vCPUs (Intel Xeon).", "convergence of saddles, with the descents to their ends, by B3LYP-D4 in C-PCM water, in PySCF, 7 runs (28 atoms): 662 to 1,262 s each on 8 vCPUs (AMD EPYC, Intel Xeon).", "relaxation of the lowest candidates by B3LYP-D4 in C-PCM water, in PySCF, 8 runs (28 atoms): 50 to 941 s each on 8 vCPUs (AMD EPYC, Intel Xeon).", "vibrations by B3LYP-D4 in C-PCM water, in PySCF, 12 runs (17 to 28 atoms): 160 to 1,734 s each on 16 vCPUs (AMD EPYC, Intel Xeon).", "def2-TZVPD single points in PySCF, in four functionals in SMD water, and in ωB97M-V also in C-PCM and a vacuum, 19 runs (2 to 28 atoms): 11 to 1,368 s each on 4 vCPUs (AMD EPYC, Intel Xeon).", "search by a learned potential (OrbMol-v2) plus a model of solvation, 3 runs (11 to 17 atoms): 15 to 483 s each on 16 vCPUs (AMD EPYC, Intel Xeon).", "relaxation of the lowest candidates by B3LYP-D4 in C-PCM water, in PySCF, 7 runs (2 to 17 atoms): 12 to 290 s each on 4 vCPUs (AMD EPYC).", "vibrations by B3LYP-D4 in C-PCM water, in PySCF, 4 runs (2 to 11 atoms): 7 to 201 s each on 4 vCPUs (AMD EPYC).", "search by a learned potential (OrbMol-v2) plus a model of solvation, 3 runs (2 to 8 atoms): 11 to 27 s each on 4 vCPUs (AMD EPYC)."]}